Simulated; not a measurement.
{"formula": "Pd6AgZn", "space_group": "P4/mmm", "property": "relaxed structure and formation energy", "method": {"name": "r²SCAN", "program": "dft", "known_error": "On alloys and other crystals with few anions or none in our tests, it missed measured formation enthalpies by 0.05 eV per atom and volumes by 1.5% on average. Its competing phases and elements may have used any of our builds. Put on one zero, their energies agreed within 0.13 meV per atom in nine of ten, but about one magnetic run in fifty ended in another state."}, "notes": ["A learned potential took the relaxation's first steps, and DFT finished it. No distortion of lower symmetry was looked for, except any that an order of spins or orbitals brings, so the crystal may be unstable against one.", "The hull is built from a list of measured and predicted phases of these elements, in the same method. Most of those were relaxed by a learned potential and then loosely by DFT, which in a few left the potential's cell as it was.", "In our tests the cohesive energies of 22 transition metals missed by 0.4 eV per atom on average, and a compound carries its elements' errors in proportion.", "The states at the Fermi level are averaged over about 0.1 eV.", "A label such as Pd1 counts that element's sites, in the structure's order.", "The formation energy is relative to fcc Pd (ferromagnetic in r²SCAN, unlike the real metal; the moments lower that metal by about 10 meV per Pd atom), fcc Ag and hcp Zn.", "Our list of phases has no other structure of this formula, so none was compared."], "values": {"formation_energy_eV_per_atom": -0.182, "energy_above_hull_meV_per_atom": 20, "cohesive_energy_eV_per_atom": 3.8, "band_gap_eV": 0.0, "states_at_fermi_level_per_eV_per_atom": 1.03, "unenhanced_sommerfeld_coefficient_mJ_per_K2_per_mol_of_atoms": 2.43, "density_g_per_cm3": 11.26, "volume_Å3_per_atom": 14.96, "magnetic_order": "none", "dimensions_of_bonding": 3, "is_polar": false, "nearest_neighbours_Å": {"Pd–Pd": 2.71, "Pd–Zn": 2.71, "Pd–Ag": 2.79}, "neighbours": {"Pd1": "4 Ag at 2.79 Å and 8 Pd at 2.80 Å [cuboctahedron]", "Pd2": "8 Pd at 2.71 Å and 4 Zn at 2.79 Å [cuboctahedron]", "Pd3": "8 Pd (2 at 2.71, 4 at 2.79 and 2 at 2.80 Å), 2 Zn at 2.71 Å and 2 Ag at 2.80 Å [cuboctahedron]", "Ag": "12 Pd (4 at 2.79 and 8 at 2.80 Å) [cuboctahedron]", "Zn": "12 Pd (8 at 2.71 and 4 at 2.79 Å) [cuboctahedron]"}, "shortest_distances_of_other_pairs_Å": {"Ag–Zn": 3.84, "Ag–Ag": 3.95, "Zn–Zn": 3.95}, "lowest_mixture_of_other_formulas": [{"formula": "Pd8Zn", "space_group": "I4/mmm", "share_of_atoms": 0.562, "formation_energy_eV_per_atom": -0.166, "structure_is_from": "OQMD"}, {"formula": "PdAg", "space_group": "R-3m", "share_of_atoms": 0.25, "formation_energy_eV_per_atom": -0.076, "structure_is_from": "the Materials Project"}, {"formula": "Pd2Zn", "space_group": "Pnma", "share_of_atoms": 0.188, "formation_energy_eV_per_atom": -0.48, "structure_is_from": "the Materials Project"}], "energy_above_that_mixture_meV_per_atom": 20}, "structure": {"cell": {"a": 3.949, "c": 7.675}, "sites": [["Pd", "1a", 0, 0, 0], ["Pd", "1b", 0, 0, 0.5], ["Pd", "4i", 0, 0.5, 0.2589], ["Ag", "1c", 0.5, 0.5, 0], ["Zn", "1d", 0.5, 0.5, 0.5]], "relaxed_in": "r²SCAN", "before_relaxation": {"source": "a calculated one from the Alexandria database", "space_group": "P4/mmm", "cell": {"a": 3.976, "c": 7.826}, "sites": [["Pd", "1a", 0, 0, 0], ["Pd", "1b", 0, 0, 0.5], ["Pd", "4i", 0, 0.5, 0.2584], ["Ag", "1c", 0.5, 0.5, 0], ["Zn", "1d", 0.5, 0.5, 0.5]]}}, "notes_on_the_results": {"notes": ["No lower state came from starting with parallel or opposed spins."]}, "run_times": {"relaxation_and_ground_state": ["The learned potential PET-MAD, first guess at the structure, which DFT may not use (8 atoms): 18 s on 4 vCPUs (AMD EPYC).", "r²SCAN single point, 11 runs (8 atoms): from 8 s (64 k-points, spin-polarised) to 19 s (810 k-points) on 4 vCPUs, summing to 2.5 min.", "r²SCAN relaxation (8 atoms, 300 k-points, 7 steps): 19 s on 4 vCPUs (Intel Xeon).", "r²SCAN relaxation (8 atoms, 810 k-points, 6 steps): 9 s on 16 vCPUs (AMD EPYC).", "r²SCAN single point with band energies (8 atoms, 384 k-points, bands at 186 k-points): 22 s on 4 vCPUs (Intel Xeon).", "Together these used 16 vCPU-minutes."]}}